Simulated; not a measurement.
{"material": "amorphous Si₀.₉Al₀.₁O₁.₉₅ on SiGe₃", "family": "amorphous insulators on silicon, germanium and other cubic channels", "design": {"channel": "SiGe3", "host": "Si", "guest": "Al", "share": 0.1, "nitrogen": 0}, "what": "one periodic stack of amorphous Si₀.₉Al₀.₁O₁.₉₅ and SiGe₃(001), with two interfaces", "formula": "Al4Ge64O102Si64", "method": "A stack is periodic, with two abrupt interfaces on SiGe₃(001), and has no native oxide, interlayer, hydrogen or fixed charge. The insulator has just enough extra anions to take the electrons of the faces' cut bonds. The channel is an unstrained, ordered cell of eight atoms, and not a random alloy. The insulator was melted and quenched between the faces by the learned potential PET-MAD, with every mass set to 25 u, under restraints that keep the channel whole, its back bonds free of anions, the anions apart and the film unpolarised. Then r²SCAN relaxed it for up to about eight steps at one k-point, with the channel's inner planes held, and lined up the two sides by the potentials at their atoms. The insulator's edges are medians over 6 cells of the glass alone, which PET-MAD quenched and r²SCAN relaxed. They are from PBE0 with 1/ε∞ of exact exchange, in one snapshot of PET-MAD's zero-point and 300 K vibrations. The channel's edges are HSE06's at r²SCAN's lattice, with the valence edge raised as spin–orbit coupling raises r²SCAN's. The code is our DFT code, but for the channel's lattice and spin–orbit shift and the glass's ε∞, which are VASP's.", "check_against_measurements": {"summary": "This method failed its check, against internal photoemission from one group on 12 channels and photoemission from seven groups on silicon. Between channels, a change in the insulator's conduction edge over the channel's valence edge was 0.68 eV off (root mean square), where 0.5 was allowed and predicting no change gives 0.70. A change of insulator was 0.69 eV off for electrons, against 0.64, and 0.87 for holes, against 0.92. Without silica, both were about twice as far off as predicting no change. Against internal photoemission, the conduction edges of insulators other than silica lay 0.5 eV too low on silicon, on average, and 0.5 eV too high on germanium. Barriers for holes were 0.7 eV too high on average, and Al₂O₃'s and HfO₂'s on silicon 0.9 to 2.3 eV too high. Nine of the alloy channels weren't compared, SiGe among them. The channel's gap, which the barrier for electrons subtracts, is unchecked, as are the density, the permittivity and the bonds.", "properties": {}}, "caveats": ["The potential feels no long-range field, and it sets where the ions near the interface end up, and so the interface's dipole. Melting eight pairs again in r²SCAN moved their mean barriers by up to 0.7 eV, and the standard errors leave that out.", "A stack has a gap if r²SCAN gives it over 0.3 eV at its one k-point. The others are averaged in, and the mean is unsound if they are the majority.", "By our own rule, a cell is partly crystallised if its cations' strongest Bragg peak is over half a perfect crystal's. Glassy ones have 0.15 to 0.4 of it, and some lie between.", "The hybrid's gaps of these glasses can miss those of real films by about 2 eV either way. Silica's is 9.9 eV against a measured 8.9 (Afanas'ev and Stesmans, 2000)."], "this_stack": {"electron_barrier_ev": 4.751, "hole_barrier_ev": 3.747, "r2scan_gap_at_one_k_point_ev": 0.495}, "mean_of_all_stacks": {"electron_barrier_ev": 4.417, "hole_barrier_ev": 4.084, "percent_with_a_gap": 60.0}, "partly_crystallised": false, "strongest_bragg_peak_of_the_cations": 0.205, "mean_atom_of_the_channel_faces": {"bonds_to_insulator_anions": 1.938, "bonds_to_insulator_cations": 0.0, "bonds_along_the_face": 0.0, "share_with_under_four_bonds": 0.125}, "largest_force_left_ev_angstrom": 0.057, "quench_ps": 13.8, "structure_from_learned_potential": {"lattice_angstrom": [[11.229, 0.0, 0.0], [0.0, 11.229, 0.0], [0.0, 0.0, 32.366]], "sites_fractional": [["Ge", 0.9661, 0.9559, 0.4321], ["Ge", 0.207, 0.2527, 0.4566], ["Ge", 0.9715, 0.482, 0.4396], ["Ge", 0.2742, 0.7702, 0.4235], ["Ge", 0.4683, 0.9963, 0.4284], ["Ge", 0.7597, 0.2758, 0.4252], ["Ge", 0.5638, 0.5449, 0.4287], ["Ge", 0.743, 0.7501, 0.4234], ["Ge", 0.3519, 0.1464, 0.3915], ["Ge", 0.3851, 0.6159, 0.389], ["Ge", 0.8746, 0.1194, 0.3909], ["Ge", 0.8793, 0.6189, 0.3877], ["Si", 0.1263, 0.3729, 0.3973], ["Si", 0.1245, 0.8801, 0.3867], ["Si", 0.63, 0.3889, 0.3821], ["Si", 0.6178, 0.8865, 0.3869], ["Si", 0.2495, 0.0059, 0.347], ["Si", 0.2476, 0.4933, 0.3502], ["Si", 0.7499, 0.0018, 0.3466], ["Si", 0.756, 0.5039, 0.3432], ["Ge", 0.0053, 0.2505, 0.3501], ["Ge", 0.0037, 0.751, 0.3463], ["Ge", 0.4982, 0.251, 0.3475], ["Ge", 0.5009, 0.7514, 0.3459], ["Ge", 0.1264, 0.1236, 0.3036], ["Ge", 0.3736, 0.3764, 0.3036], ["Ge", 0.1264, 0.6236, 0.3036], ["Ge", 0.3736, 0.8764, 0.3036], ["Ge", 0.6264, 0.1236, 0.3036], ["Ge", 0.8736, 0.3764, 0.3036], ["Ge", 0.6264, 0.6236, 0.3036], ["Ge", 0.8736, 0.8764, 0.3036], ["Ge", 0.0014, 0.9986, 0.2592], ["Ge", 0.2486, 0.2514, 0.2592], ["Ge", 0.0014, 0.4986, 0.2592], ["Ge", 0.2486, 0.7514, 0.2592], ["Ge", 0.5014, 0.9986, 0.2592], ["Ge", 0.7486, 0.2514, 0.2592], ["Ge", 0.5014, 0.4986, 0.2592], ["Ge", 0.7486, 0.7514, 0.2592], ["Ge", 0.3736, 0.1236, 0.2159], ["Ge", 0.3736, 0.6236, 0.2159], ["Ge", 0.8736, 0.1236, 0.2159], ["Ge", 0.8736, 0.6236, 0.2159], ["Si", 0.1264, 0.3764, 0.2159], ["Si", 0.1264, 0.8764, 0.2159], ["Si", 0.6264, 0.3764, 0.2159], ["Si", 0.6264, 0.8764, 0.2159], ["Si", 0.2486, 0.9986, 0.1735], ["Si", 0.2486, 0.4986, 0.1735], ["Si", 0.7486, 0.9986, 0.1735], ["Si", 0.7486, 0.4986, 0.1735], ["Ge", 0.0014, 0.2514, 0.1735], ["Ge", 0.0014, 0.7514, 0.1735], ["Ge", 0.5014, 0.2514, 0.1735], ["Ge", 0.5014, 0.7514, 0.1735], ["Ge", 0.1264, 0.1236, 0.1301], ["Ge", 0.3736, 0.3764, 0.1301], ["Ge", 0.1264, 0.6236, 0.1301], ["Ge", 0.3736, 0.8764, 0.1301], ["Ge", 0.6264, 0.1236, 0.1301], ["Ge", 0.8736, 0.3764, 0.1301], ["Ge", 0.6264, 0.6236, 0.1301], ["Ge", 0.8736, 0.8764, 0.1301], ["Ge", 0.0018, 0.0024, 0.0845], ["Ge", 0.2423, 0.2567, 0.0843], ["Ge", 0.9947, 0.5089, 0.0838], ["Ge", 0.244, 0.7529, 0.0847], ["Ge", 0.4992, 0.0047, 0.0859], ["Ge", 0.7475, 0.2503, 0.0866], ["Ge", 0.501, 0.5025, 0.0863], ["Ge", 0.7431, 0.7537, 0.084], ["Ge", 0.3692, 0.1253, 0.043], ["Ge", 0.3756, 0.6278, 0.0435], ["Ge", 0.8756, 0.1329, 0.0423], ["Ge", 0.8552, 0.6216, 0.0375], ["Si", 0.1278, 0.3954, 0.041], ["Si", 0.1239, 0.8797, 0.0398], ["Si", 0.622, 0.3729, 0.0453], ["Si", 0.6245, 0.8894, 0.0415], ["Si", 0.2733, 0.982, 0.0009], ["Si", 0.2786, 0.491, 0.9993], ["Si", 0.7635, 0.9993, 0.0008], ["Si", 0.75, 0.4607, 0.998], ["Ge", 0.9824, 0.286, 0.0015], ["Ge", 0.963, 0.782, 1.0], ["Ge", 0.475, 0.2755, 0.0012], ["Ge", 0.4786, 0.7772, 0.0017], ["O", 0.1301, 0.1195, 0.894], ["Si", 0.4446, 0.3775, 0.5014], ["Si", 0.4507, 0.5957, 0.7747], ["Si", 0.9749, 0.6145, 0.5329], ["O", 0.6262, 0.324, 0.8108], ["O", 0.3019, 0.9837, 0.5972], ["O", 0.9555, 0.6806, 0.8705], ["Si", 0.2329, 0.9002, 0.6299], ["Si", 0.0974, 0.4435, 0.5915], ["O", 0.3977, 0.7233, 0.8818], ["O", 0.3059, 0.9681, 0.6712], ["O", 0.8608, 0.9855, 0.7746], ["O", 0.5126, 0.2575, 0.5173], ["O", 0.4232, 0.6124, 0.6022], ["Si", 0.6989, 0.5112, 0.9118], ["Si", 0.8658, 0.7612, 0.6338], ["Si", 0.6155, 0.1068, 0.6337], ["O", 0.1815, 0.7031, 0.8944], ["O", 0.2678, 0.9236, 0.8992], ["Al", 0.8569, 0.1781, 0.5941], ["O", 0.9795, 0.369, 0.7609], ["O", 0.0708, 0.2772, 0.4846], ["Si", 0.7594, 0.0831, 0.911], ["O", 0.2117, 0.8983, 0.5152], ["O", 0.1876, 0.2381, 0.7588], ["O", 0.2122, 0.2907, 0.8357], ["O", 0.2084, 0.7065, 0.467], ["O", 0.0996, 0.9372, 0.637], ["Si", 0.45, 0.6165, 0.5536], ["Si", 0.2702, 0.2157, 0.7988], ["O", 0.8599, 0.5534, 0.8101], ["Si", 0.2757, 0.7978, 0.8753], ["O", 0.7123, 0.8495, 0.5456], ["Si", 0.6056, 0.0117, 0.7245], ["O", 0.3682, 0.8828, 0.9851], ["Si", 0.9721, 0.4996, 0.783], ["Si", 0.4982, 0.2117, 0.9035], ["O", 0.5873, 0.8385, 0.889], ["O", 0.4607, 0.0265, 0.728], ["O", 0.5131, 0.0489, 0.4767], ["O", 0.2317, 0.0615, 0.9618], ["O", 0.952, 0.8003, 0.596], ["O", 0.0788, 0.4856, 0.8177], ["O", 0.9787, 0.5948, 0.7459], ["Si", 0.4916, 0.3539, 0.8206], ["O", 0.1493, 0.673, 0.7043], ["O", 0.2515, 0.5673, 0.9578], ["Si", 0.0074, 0.696, 0.7113], ["O", 0.2012, 0.5364, 0.6038], ["O", 0.8348, 0.6569, 0.5333], ["O", 0.7174, 0.1984, 0.617], ["Si", 0.0781, 0.2294, 0.6479], ["O", 0.143, 0.346, 0.5572], ["O", 0.4795, 0.1545, 0.633], ["Si", 0.5333, 0.7624, 0.7414], ["O", 0.8504, 0.022, 0.5788], ["Al", 0.9543, 0.9531, 0.6191], ["O", 0.7472, 0.7481, 0.8428], ["O", 0.3207, 0.5749, 0.754], ["Si", 0.5251, 0.716, 0.9045], ["O", 0.3813, 0.1253, 0.9003], ["O", 0.7171, 0.064, 0.9585], ["Al", 0.3358, 0.1023, 0.631], ["O", 0.079, 0.9605, 0.7926], ["O", 0.2144, 0.1943, 0.6395], ["O", 0.5217, 0.7155, 0.9543], ["Si", 0.2395, 0.5623, 0.7129], ["O", 0.4702, 0.7385, 0.7877], ["O", 0.7501, 0.6957, 0.6101], ["O", 0.9907, 0.5193, 0.5699], ["O", 0.5529, 0.6162, 0.737], ["O", 0.6458, 0.0564, 0.6799], ["O", 0.8613, 0.3777, 0.9839], ["Si", 0.128, 0.3941, 0.8527], ["O", 0.6312, 0.8675, 0.7355], ["O", 0.4668, 0.4942, 0.8095], ["O", 0.9242, 0.2512, 0.552], ["O", 0.2524, 0.8364, 0.8277], ["O", 0.8536, 0.8497, 0.4448], ["O", 0.2762, 0.0745, 0.8101], ["Si", 0.2161, 0.7521, 0.5153], ["O", 0.4028, 0.2701, 0.7934], ["O", 0.5943, 0.5938, 0.8916], ["O", 0.3183, 0.3385, 0.4805], ["O", 0.8432, 0.8929, 0.653], ["Si", 0.9429, 0.6457, 0.9181], ["O", 0.2587, 0.7588, 0.6275], ["O", 0.591, 0.6541, 0.5472], ["O", 0.4288, 0.4821, 0.535], ["Si", 0.2985, 0.6198, 0.6272], ["O", 0.214, 0.4699, 0.8834], ["O", 0.528, 0.435, 0.4656], ["O", 0.0388, 0.5416, 0.9278], ["O", 0.323, 0.5634, 0.6723], ["Si", 0.1758, 0.5725, 0.9154], ["O", 0.668, 0.0963, 0.7583], ["Si", 0.2205, 0.9461, 0.7966], ["Si", 0.9669, 0.8907, 0.773], ["Si", 0.6967, 0.8742, 0.8597], ["Si", 0.0203, 0.209, 0.9078], ["O", 0.0182, 0.9902, 0.4812], ["Si", 0.2533, 0.0607, 0.9121], ["Si", 0.5949, 0.15, 0.4989], ["O", 0.6825, 0.2045, 0.4642], ["O", 0.7826, 0.9564, 0.8891], ["Si", 0.3624, 0.9279, 0.7153], ["O", 0.6591, 0.4743, 0.9591], ["O", 0.0494, 0.3634, 0.6294], ["O", 0.1668, 0.4383, 0.7169], ["O", 0.9919, 0.8319, 0.7281], ["O", 0.3446, 0.7031, 0.533], ["O", 0.6684, 0.9611, 0.8216], ["O", 0.982, 0.7562, 0.9467], ["Si", 0.7147, 0.9807, 0.5654], ["O", 0.1184, 0.1137, 0.5398], ["O", 0.0211, 0.3227, 0.8767], ["Si", 0.0949, 0.3226, 0.7337], ["O", 0.4283, 0.8008, 0.7087], ["O", 0.8091, 0.5996, 0.9242], ["O", 0.676, 0.0825, 0.5319], ["O", 0.8827, 0.1577, 0.9072], ["O", 0.3849, 0.8686, 0.4422], ["O", 0.0471, 0.2415, 0.6966], ["O", 0.7363, 0.3999, 0.8839], ["O", 0.265, 0.914, 0.7508], ["Si", 0.7232, 0.7113, 0.5609], ["Si", 0.0579, 0.2476, 0.5349], ["O", 0.9774, 0.139, 0.6277], ["O", 0.6427, 0.1629, 0.8892], ["O", 0.9919, 0.5512, 0.4869], ["O", 0.8516, 0.3833, 0.4488], ["O", 0.4762, 0.3186, 0.8707], ["O", 0.9394, 0.7762, 0.8009], ["O", 0.3646, 0.3819, 0.9867], ["O", 0.5249, 0.2424, 0.9507], ["Al", 0.7188, 0.2789, 0.8499], ["Si", 0.7525, 0.0572, 0.7963], ["O", 0.6222, 0.9898, 0.6031], ["Si", 0.1464, 0.0215, 0.5027], ["O", 0.0927, 0.7018, 0.5344], ["O", 0.9274, 0.676, 0.6701], ["O", 0.7978, 0.1641, 0.8255], ["Si", 0.872, 0.6865, 0.8306], ["O", 0.0506, 0.2458, 0.9548], ["O", 0.2256, 0.0956, 0.4671], ["O", 0.8601, 0.8992, 0.9894]]}, "structure_after_r2scan": {"lattice_angstrom": [[11.229, 0.0, 0.0], [0.0, 11.229, 0.0], [0.0, 0.0, 32.366]], "sites_fractional": [["Ge", 0.9662, 0.9512, 0.434], ["Ge", 0.2114, 0.245, 0.4582], ["Ge", 0.9721, 0.4686, 0.4435], ["Ge", 0.2733, 0.7644, 0.4242], ["Ge", 0.4705, 0.9847, 0.4334], ["Ge", 0.7595, 0.2688, 0.4276], ["Ge", 0.5663, 0.5436, 0.4322], ["Ge", 0.7466, 0.7468, 0.4249], ["Ge", 0.3674, 0.1305, 0.3896], ["Ge", 0.3864, 0.6112, 0.3912], ["Ge", 0.8743, 0.1158, 0.3926], ["Ge", 0.8819, 0.6119, 0.3895], ["Si", 0.1286, 0.366, 0.3966], ["Si", 0.1238, 0.8751, 0.3882], ["Si", 0.6324, 0.3877, 0.3854], ["Si", 0.6188, 0.8816, 0.3875], ["Si", 0.2458, 0.0024, 0.3473], ["Si", 0.2491, 0.4935, 0.3503], ["Si", 0.7483, 0.001, 0.3475], ["Si", 0.755, 0.5009, 0.3443], ["Ge", 0.003, 0.2468, 0.3501], ["Ge", 0.0021, 0.7476, 0.347], ["Ge", 0.501, 0.2557, 0.3481], ["Ge", 0.4987, 0.7485, 0.3468], ["Ge", 0.1264, 0.1236, 0.3036], ["Ge", 0.3736, 0.3764, 0.3036], ["Ge", 0.1264, 0.6236, 0.3036], ["Ge", 0.3736, 0.8764, 0.3036], ["Ge", 0.6264, 0.1236, 0.3036], ["Ge", 0.8736, 0.3764, 0.3036], ["Ge", 0.6264, 0.6236, 0.3036], ["Ge", 0.8736, 0.8764, 0.3036], ["Ge", 0.0014, 0.9986, 0.2592], ["Ge", 0.2486, 0.2514, 0.2592], ["Ge", 0.0014, 0.4986, 0.2592], ["Ge", 0.2486, 0.7514, 0.2592], ["Ge", 0.5014, 0.9986, 0.2592], ["Ge", 0.7486, 0.2514, 0.2592], ["Ge", 0.5014, 0.4986, 0.2592], ["Ge", 0.7486, 0.7514, 0.2592], ["Ge", 0.3736, 0.1236, 0.2159], ["Ge", 0.3736, 0.6236, 0.2159], ["Ge", 0.8736, 0.1236, 0.2159], ["Ge", 0.8736, 0.6236, 0.2159], ["Si", 0.1264, 0.3764, 0.2159], ["Si", 0.1264, 0.8764, 0.2159], ["Si", 0.6264, 0.3764, 0.2159], ["Si", 0.6264, 0.8764, 0.2159], ["Si", 0.2486, 0.9986, 0.1735], ["Si", 0.2486, 0.4986, 0.1735], ["Si", 0.7486, 0.9986, 0.1735], ["Si", 0.7486, 0.4986, 0.1735], ["Ge", 0.0014, 0.2514, 0.1735], ["Ge", 0.0014, 0.7514, 0.1735], ["Ge", 0.5014, 0.2514, 0.1735], ["Ge", 0.5014, 0.7514, 0.1735], ["Ge", 0.1264, 0.1236, 0.1301], ["Ge", 0.3736, 0.3764, 0.1301], ["Ge", 0.1264, 0.6236, 0.1301], ["Ge", 0.3736, 0.8764, 0.1301], ["Ge", 0.6264, 0.1236, 0.1301], ["Ge", 0.8736, 0.3764, 0.1301], ["Ge", 0.6264, 0.6236, 0.1301], ["Ge", 0.8736, 0.8764, 0.1301], ["Ge", 0.001, 0.0015, 0.0853], ["Ge", 0.2435, 0.2558, 0.0854], ["Ge", 0.9943, 0.5076, 0.0845], ["Ge", 0.2442, 0.7527, 0.0855], ["Ge", 0.4993, 0.0036, 0.0865], ["Ge", 0.7474, 0.25, 0.0873], ["Ge", 0.5007, 0.5011, 0.087], ["Ge", 0.7438, 0.7531, 0.0845], ["Ge", 0.3685, 0.124, 0.0437], ["Ge", 0.3742, 0.6258, 0.0443], ["Ge", 0.8734, 0.1298, 0.043], ["Ge", 0.8556, 0.6194, 0.038], ["Si", 0.1263, 0.3905, 0.0423], ["Si", 0.1225, 0.8778, 0.0406], ["Si", 0.621, 0.3713, 0.0458], ["Si", 0.6236, 0.8861, 0.0421], ["Si", 0.2728, 0.9788, 0.0027], ["Si", 0.2757, 0.4869, 0.0016], ["Si", 0.7636, 0.9939, 0.0021], ["Si", 0.7521, 0.4589, 0.9997], ["Ge", 0.9829, 0.28, 0.0032], ["Ge", 0.9648, 0.777, 0.0011], ["Ge", 0.4755, 0.2723, 0.002], ["Ge", 0.4796, 0.7724, 0.0029], ["O", 0.1274, 0.1086, 0.8961], ["Si", 0.4522, 0.3674, 0.5031], ["Si", 0.4466, 0.5877, 0.7733], ["Si", 0.9761, 0.6069, 0.5352], ["O", 0.6248, 0.3219, 0.8111], ["O", 0.3081, 0.9811, 0.5968], ["O", 0.9591, 0.6876, 0.8703], ["Si", 0.2323, 0.895, 0.6265], ["Si", 0.1041, 0.439, 0.5917], ["O", 0.3966, 0.7163, 0.8816], ["O", 0.2921, 0.9584, 0.6707], ["O", 0.8593, 0.9872, 0.7713], ["O", 0.5225, 0.2494, 0.52], ["O", 0.4291, 0.6095, 0.6022], ["Si", 0.6998, 0.5066, 0.912], ["Si", 0.8569, 0.7239, 0.6342], ["Si", 0.6196, 0.0935, 0.6342], ["O", 0.1829, 0.6946, 0.8956], ["O", 0.2682, 0.9142, 0.901], ["Al", 0.8649, 0.162, 0.5943], ["O", 0.9808, 0.363, 0.7637], ["O", 0.0764, 0.2719, 0.4857], ["Si", 0.7567, 0.0771, 0.9119], ["O", 0.2147, 0.8891, 0.5163], ["O", 0.1848, 0.2319, 0.7608], ["O", 0.2152, 0.2804, 0.838], ["O", 0.2052, 0.6989, 0.4671], ["O", 0.0952, 0.9254, 0.6267], ["Si", 0.4496, 0.6051, 0.5531], ["Si", 0.2686, 0.2059, 0.7998], ["O", 0.8639, 0.5466, 0.8134], ["Si", 0.2744, 0.7904, 0.8754], ["O", 0.7155, 0.8328, 0.5484], ["Si", 0.6007, 0.0028, 0.7241], ["O", 0.3681, 0.879, 0.9888], ["Si", 0.9762, 0.4928, 0.7861], ["Si", 0.4955, 0.2064, 0.9036], ["O", 0.5847, 0.8337, 0.89], ["O", 0.4556, 0.0175, 0.7248], ["O", 0.5079, 0.0385, 0.482], ["O", 0.2343, 0.0558, 0.9629], ["O", 0.9494, 0.7522, 0.5965], ["O", 0.0826, 0.4785, 0.8209], ["O", 0.9853, 0.5908, 0.7503], ["Si", 0.4887, 0.3469, 0.8201], ["O", 0.1434, 0.6636, 0.7023], ["O", 0.2439, 0.562, 0.9605], ["Si", 0.0026, 0.6825, 0.7119], ["O", 0.2088, 0.535, 0.5993], ["O", 0.8334, 0.641, 0.5325], ["O", 0.7233, 0.1802, 0.6164], ["Si", 0.0842, 0.2322, 0.6491], ["O", 0.1433, 0.3351, 0.5591], ["O", 0.4839, 0.1416, 0.6347], ["Si", 0.5281, 0.7537, 0.7402], ["O", 0.856, 0.0014, 0.5803], ["Al", 0.9493, 0.906, 0.6134], ["O", 0.7444, 0.7357, 0.8473], ["O", 0.3168, 0.5712, 0.7524], ["Si", 0.523, 0.7102, 0.9048], ["O", 0.3797, 0.1183, 0.9013], ["O", 0.7164, 0.0587, 0.96], ["Al", 0.3378, 0.0975, 0.6315], ["O", 0.0743, 0.947, 0.7916], ["O", 0.2204, 0.1908, 0.6426], ["O", 0.5169, 0.7116, 0.9549], ["Si", 0.2364, 0.5552, 0.7112], ["O", 0.4654, 0.73, 0.7868], ["O", 0.7414, 0.6647, 0.6096], ["O", 0.9921, 0.5093, 0.5714], ["O", 0.5502, 0.608, 0.7363], ["O", 0.6517, 0.0446, 0.6805], ["O", 0.8632, 0.375, 0.9871], ["Si", 0.1311, 0.3838, 0.8549], ["O", 0.6257, 0.8594, 0.736], ["O", 0.4594, 0.4859, 0.8085], ["O", 0.9251, 0.2338, 0.5505], ["O", 0.2478, 0.8295, 0.8283], ["O", 0.8529, 0.8461, 0.4477], ["O", 0.27, 0.0644, 0.811], ["Si", 0.2162, 0.7425, 0.5152], ["O", 0.4024, 0.2574, 0.7944], ["O", 0.5912, 0.5865, 0.8935], ["O", 0.3292, 0.3249, 0.4807], ["O", 0.8398, 0.8599, 0.6498], ["Si", 0.9436, 0.6445, 0.917], ["O", 0.2606, 0.754, 0.6262], ["O", 0.5897, 0.6401, 0.5445], ["O", 0.4271, 0.4684, 0.5374], ["Si", 0.3017, 0.6155, 0.6254], ["O", 0.2159, 0.4572, 0.8869], ["O", 0.5382, 0.4299, 0.4691], ["O", 0.0357, 0.5372, 0.9268], ["O", 0.3189, 0.5556, 0.6705], ["Si", 0.1746, 0.5644, 0.9164], ["O", 0.6557, 0.0869, 0.7598], ["Si", 0.2162, 0.9366, 0.796], ["Si", 0.9596, 0.8853, 0.7706], ["Si", 0.6966, 0.8657, 0.8611], ["Si", 0.0189, 0.2002, 0.9091], ["O", 0.0217, 0.9834, 0.4829], ["Si", 0.2529, 0.052, 0.9129], ["Si", 0.5984, 0.1381, 0.5011], ["O", 0.68, 0.185, 0.4635], ["O", 0.7797, 0.9487, 0.8914], ["Si", 0.3564, 0.9183, 0.7134], ["O", 0.6644, 0.4731, 0.9603], ["O", 0.0685, 0.3717, 0.6337], ["O", 0.1661, 0.4317, 0.7186], ["O", 0.9854, 0.8205, 0.7268], ["O", 0.3444, 0.6905, 0.5322], ["O", 0.6747, 0.9491, 0.8219], ["O", 0.982, 0.7506, 0.948], ["Si", 0.7169, 0.9655, 0.5667], ["O", 0.1272, 0.1066, 0.5399], ["O", 0.0222, 0.3138, 0.8782], ["Si", 0.0939, 0.3166, 0.7351], ["O", 0.4235, 0.7918, 0.7074], ["O", 0.8101, 0.5966, 0.9224], ["O", 0.6825, 0.0674, 0.5328], ["O", 0.8809, 0.1505, 0.9088], ["O", 0.3818, 0.8616, 0.4457], ["O", 0.0477, 0.237, 0.6978], ["O", 0.7341, 0.3913, 0.8854], ["O", 0.2638, 0.906, 0.7506], ["Si", 0.7207, 0.6915, 0.5602], ["Si", 0.0606, 0.2372, 0.5356], ["O", 0.9845, 0.1515, 0.6275], ["O", 0.64, 0.1563, 0.8905], ["O", 0.9991, 0.5399, 0.4896], ["O", 0.8509, 0.3731, 0.4537], ["O", 0.4743, 0.3123, 0.8706], ["O", 0.9192, 0.777, 0.7995], ["O", 0.364, 0.3796, 0.9898], ["O", 0.5201, 0.2411, 0.9509], ["Al", 0.7161, 0.2736, 0.8499], ["Si", 0.7494, 0.0502, 0.7954], ["O", 0.6242, 0.9747, 0.6042], ["Si", 0.1523, 0.0131, 0.503], ["O", 0.093, 0.6959, 0.5354], ["O", 0.915, 0.6488, 0.6735], ["O", 0.7914, 0.1559, 0.826], ["Si", 0.8699, 0.683, 0.8313], ["O", 0.0485, 0.2386, 0.9562], ["O", 0.2298, 0.0868, 0.4671], ["O", 0.8611, 0.8945, 0.9918]]}, "definitions": "The barrier for holes is the channel's valence edge less the insulator's, and that for electrons is the insulator's conduction edge less the channel's. By our own rule, the glass's valence edge passes over one filled level for every 20 anions, which in oxides usually puts it 0.2 to 0.7 eV under the highest, and with nitrogen can put it further. Its conduction edge passes over up to as many empty levels that are spread over fewer than ten atoms.", "run_times": ["r²SCAN and HSE06 on the channel's crystal in our DFT code (8 atoms): 227 s on 16 vCPUs (AMD EPYC).", "melt, quench and vibrations of the glass with PET-MAD, 6 runs (118 atoms): 2,426 to 2,746 s each on 4 vCPUs (AMD EPYC).", "r²SCAN relaxation of the glass in our DFT code, 6 runs (118 atoms): 82 to 181 s each on 16 vCPUs (AMD EPYC, Intel Xeon).", "levels of the glass in our DFT code, once with HSE06 and twice with dielectric-dependent PBE0, 6 runs (118 atoms): 219 to 574 s each on 16 vCPUs (AMD EPYC, Intel Xeon).", "melt and quench of the insulator on the channel with PET-MAD, 10 runs (234 atoms): 566 to 1,296 s each on 16 vCPUs (AMD EPYC, Intel Xeon).", "r²SCAN relaxation of the stack in our DFT code, 10 runs (234 atoms): 288 to 669 s each on 16 vCPUs (AMD EPYC, Intel Xeon)."]}